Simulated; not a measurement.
{"formula": "C11H12N4O3S", "space_group": "P-1", "property": "Bader charges", "method": {"name": "r²SCAN+rVV10, with Bader's analysis of the density", "program": "our DFT code", "known_error": "In our tests on over 100 crystals, our DFT code's and VASP's mean charges of an element differed by 0.01 e in the median, and by about 0.3 e at most, in perchlorates, where our DFT code's match a calculation with all the electrons."}, "notes": ["Sites are numbered by element in the order of the structure's list, and are given only where an element's atoms differ by 0.05 e or more.", "A Bader charge is not an oxidation state: in a salt it's usually smaller, and in an alloy it also counts how the atoms share the space.", "Our own script averages the atoms' charges, and gives any maximum of the density on a bond between two like atoms of a non-metal or metalloid to those atoms.", "The remaining notes are on the crystal's structure and ground state.", "In a crystal of molecules, the gap in r²SCAN+rVV10 was typically 35 to 45% narrower than by G₀W₀ in our tests."], "structure": {"cell": {"a": 7.842, "b": 8.241, "c": 10.05, "alpha": 97.19, "beta": 91.1, "gamma": 114.49}, "sites": [["C", "2i", 0.0171, 0.4302, 0.3136], ["C", "2i", 0.0488, 0.3028, 0.3769], ["C", "2i", 0.0737, 0.8775, 0.6548], ["C", "2i", 0.1319, 0.7339, 0.2698], ["C", "2i", 0.1378, 0.6233, 0.7795], ["C", "2i", 0.1609, 0.2802, 0.9938], ["C", "2i", 0.1837, 0.4787, 0.823], ["C", "2i", 0.2232, 0.9328, 0.7522], ["C", "2i", 0.2552, 0.8055, 0.8137], ["C", "2i", 0.2846, 0.918, 0.2866], ["C", "2i", 0.3294, 0.449, 0.7283], ["H", "2i", 0.0532, 0.9786, 0.6057], ["H", "2i", 0.1287, 0.0709, 0.0942], ["H", "2i", 0.1685, 0.3459, 0.4496], ["H", "2i", 0.2283, 1.0174, 0.3146], ["H", "2i", 0.2601, 0.6508, 0.4086], ["H", "2i", 0.3216, 0.2785, 0.1541], ["H", "2i", 0.3141, 0.0749, 0.7776], ["H", "2i", 0.347, 0.9448, 0.191], ["H", "2i", 0.3745, 0.8455, 0.8866], ["H", "2i", 0.3918, 0.9343, 0.3637], ["H", "2i", 0.4435, 0.288, 0.5555], ["H", "2i", 0.4725, 0.6796, 0.5833], ["O", "2i", 0.2724, 0.3018, 0.6536], ["O", "2i", 0.4605, 0.7266, 0.5009], ["O", "2i", 0.4857, 0.5816, 0.7328], ["N", "2i", 0.014, 0.3112, 0.8172], ["N", "2i", 0.0265, 0.1922, 0.898], ["N", "2i", 0.1415, 0.6118, 0.341], ["N", "2i", 0.2105, 0.2023, 0.0854], ["S", "2i", 0.2783, 0.5167, 0.9982]], "relaxed_in": "r²SCAN+rVV10", "starting_structure": "a measured one from the Crystallography Open Database"}, "values": {"mean_charges_e": {"C": 0.44, "H": 0.28, "O": -1.27, "N": -1.11, "S": 0.12}, "charges_of_unlike_sites_e": {"C1": 0.39, "C2": -0.01, "C3": -0.02, "C4": 1.21, "C5": -0.01, "C6": 1.17, "C7": 0.27, "C8": -0.01, "C9": -0.01, "C10": 0.0, "C11": 1.81, "H1": 0.07, "H2": 0.5, "H3": 0.1, "H4": 0.07, "H5": 0.56, "H6": 0.53, "H7": 0.07, "H8": 0.05, "H9": 0.04, "H10": 0.11, "H11": 0.63, "H12": 0.62, "N1": -0.92, "N2": -0.81, "N3": -1.38, "N4": -1.35}, "mean_basin_volumes_Å3": {"C": 8.8, "H": 4.7, "O": 18.1, "N": 13.5, "S": 25.8}}, "ground_state": {"method": "r²SCAN+rVV10", "program": "our DFT code", "energy_above_hull_meV_per_atom": 202, "magnetic_order": "none"}, "notes_on_the_results": {"notes": ["The remaining notes are on the crystal's structure and ground state.", "Its volume ends 5% smaller than in the measured structure from which it began. The calculation leaves out thermal and zero-point expansion."]}, "run_times": {"this_property": ["Our DFT code, r²SCAN+rVV10 single point with Bader charges (62 atoms, 75 k-points): 46 s on 16 vCPUs (Intel Xeon)."]}}